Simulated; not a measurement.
{"formula": "Mg5AgAu2", "space_group": "Pbam", "property": "Mössbauer parameters", "of": {"nucleus": "197Au"}, "method": {"name": "r²SCAN", "program": "dft", "known_error": "Those of linear gold(I) were 11 to 38% too small, and those of square-planar gold(III) up to 1.9 mm/s off, most of all where the measured one is near zero."}, "notes": ["Spin–orbit coupling is left out, which can move the gradients at and beside Au. In our tests it moved some heavy elements' by next to nothing, and Bi's in Bi₂Se₃ by over half.", "The line was fitted to shifts from −1.47 to +2.45 mm/s, so one outside that range may be further off."], "structure": {"cell": {"a": 5.832, "b": 11.327, "c": 4.468}, "sites": [["Mg", "2a", 0, 0, 0], ["Mg", "4g", 0.1072, 0.2634, 0], ["Mg", "4h", 0.1788, 0.6129, 0.5], ["Ag", "2c", 0, 0.5, 0], ["Au", "4h", 0.1607, 0.8648, 0.5]], "relaxed_in": "r²SCAN", "starting_structure": "a calculated one from the Alexandria database"}, "values": {"sites": {"Au": {"isomer_shift_mm_per_s": null, "quadrupole_splitting_mm_per_s": -0.51, "Vzz_1e21_V_per_m2": -4.44, "asymmetry": 0.69, "Vzz_axis": "along c"}}}, "ground_state": {"method": "r²SCAN", "program": "dft", "energy_above_hull_meV_per_atom": 45, "magnetic_order": "none"}, "notes_on_the_results": {"notes": ["The parameters are for atoms at rest. Velocities are for the γ ray of 77.3 keV. The splitting has the sign of eQVzz, for the ground level's tabulated quadrupole moment Q of +547 mb (Stone, IAEA, INDC(NDS)-0833, 2021).", "At Au the isomer shift comes out as +4.91 mm/s.", "At Au, a coarser mesh of k-points changes the quadrupole splitting by 0.03 mm/s.", "By Löwdin's projections in the DFT code, Au's d orbitals hold 9.83 electrons, and dxy + dx²−y² − (dxz + dyz)/2 − dz² is +0.01, with z along the axis of Vzz. These counts move charge from anions to cations, so they compare only between sites with like neighbours, and to about 0.03 electron. A positive imbalance makes Vzz more positive, but uneven p orbitals, which aren't counted, often outweigh it.", "The isomer shift is against a source in Pt, from the density at the nucleus by a straight line that is fitted to the measured shifts of 12 sites. It misses those by nearly a fifth of their range, so the shift isn't given as a value."]}, "run_times": {"this_property": ["r²SCAN single point with electric field gradients (16 atoms, 640 k-points): 3.0 min on 4 vCPUs (Intel Xeon).", "r²SCAN single point with electric field gradients on a coarser k-mesh as a check (16 atoms, 288 k-points): 66 s on 4 vCPUs (Intel Xeon).", "r²SCAN single point (16 atoms, 288 k-points): 17 s on 16 vCPUs (AMD EPYC).", "Together these used 21 vCPU-minutes."]}}